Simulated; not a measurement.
{"formula": "PtSe2", "space_group": "P-3m1", "property": "the phonon spectrum, its stability, and the vibrational entropy and zero-point energy", "method": {"name": "harmonic phonons, starting from the crystal as relaxed in r²SCAN+rVV10", "program": "dft", "settings": {"functional": "r2SCAN"}, "run_in": "r²SCAN+rVV10", "by_quantity": ["standard entropy: r²SCAN+rVV10, harmonic, at 298 K", "heat capacity: r²SCAN+rVV10, harmonic, at constant volume, at 298 K", "highest phonon at Γ without LO–TO splitting: r²SCAN+rVV10, harmonic"], "in_general": "Force constants come from frozen waves, after relaxing the crystal again if the functional is another, and the LO–TO splitting from Born charges. Anharmonicity is left out, so a structure that heat keeps stable can have imaginary modes. Soft modes depend strongly on the cell, and therefore on the functional. Nine in ten simple crystals' entropies lie within 6% of measured ones (76 tests; CRC Handbook; Robie and Hemingway, 1995). The DFT code gives the forces and Born charges. Our own scripts find the force constants and frequencies at the calculated wavevectors. phonopy interpolates between them, and the scripts sum over its modes."}, "notes": ["Dispersion: every mode's frequency in cm⁻¹ along three lines from Γ, in the reciprocal axes of the conventional cell, up to the wave that doubles the primitive cell. A point with * is interpolated. On a superlattice under 10 Å across, a low mode with * can be off by half or more, as one was in HfVGe."], "values": {"has_no_imaginary_phonon_by_r²SCAN+rVV10": true, "lowest_optical_phonon_at_Γ_(negative_if_imaginary)_by_r²SCAN+rVV10_in_cm⁻¹": 177, "highest_phonon_at_Γ_without_the_LO_shift_by_r²SCAN+rVV10_in_cm⁻¹": 227, "lowest_phonon_among_the_waves_that_double_the_cell_(negative_if_imaginary)_by_r²SCAN+rVV10_in_cm⁻¹": 30, "most_imaginary_phonon_(negative_or_0_if_there_is_none)_by_r²SCAN+rVV10_in_cm⁻¹": 0, "top_of_the_phonon_spectrum_by_r²SCAN+rVV10_in_cm⁻¹": 234, "mean_phonon_frequency_by_r²SCAN+rVV10_in_cm⁻¹": 166, "ratio_of_the_lowest_phonon_gap's_upper_edge_to_its_lower_(1_if_there_is_no_gap)_by_r²SCAN+rVV10": 1, "zero-point_energy_by_r²SCAN+rVV10_in_meV_per_atom": 30.9, "vibrational_entropy_at_298_K_by_r²SCAN+rVV10_in_J/(K·mol_of_atoms)": 33.4, "harmonic_heat_capacity_at_298_K_by_r²SCAN+rVV10_in_J/(K·mol_of_atoms)": 23.5}, "structure": {"cell": {"a": 3.729, "c": 5.271}, "sites": [["Pt", "1a", 0, 0, 0], ["Se", "2d", "1/3", "2/3", 0.2464]], "relaxed_in": "r²SCAN+rVV10", "starting_structure": "a measured one from the Crystallography Open Database"}, "notes_on_the_results": {"notes": ["Harmonic phonons with r²SCAN+rVV10, by frozen waves at 4 distinct wavevectors, interpolated by phonopy from a superlattice that is at least 7 Å across. The electrons are smeared by 0.15 eV, which weakens any anomaly that comes from the Fermi surface.", "Stability: no mode is imaginary at the wavevectors that were calculated, and the interpolation finds none between them, though it can miss a weak instability to a uniform strain.", "At Γ the optical modes are at 177 (×2), 207, 215 (×2) and 227 cm⁻¹. The whole spectrum's top is 234 cm⁻¹.", "On the zone's boundary, where a wave doubles the cell, the lowest mode at each point is 30 cm⁻¹ at A, 87 cm⁻¹ at L and 94 cm⁻¹ at M. The softest has 60% of its kinetic energy on Pt and 40% on Se, and moves the atoms mostly perpendicular to c.", "The spectrum has no gap wider than 6 cm⁻¹.", "The mean frequency is 166 cm⁻¹. By element it is 144 for Pt and 177 for Se. At 298 K the root-mean-square displacement along one axis, averaged over all directions, is 0.073 Å for Pt and 0.080 Å for Se. The displacements are rough, since they rest on long waves that slide layers, chains or molecules past one another.", "The zero-point energy is 30.9 meV per atom, and the vibrational free energy, with it, is −22 meV per atom at 298 K, −155 at 600 K and −392 at 1000 K. At 298 K the entropy is 33.4 and the heat capacity at constant volume 23.5 J/(K·mol of atoms), which is 94% of 3R. These leave out anharmonicity, thermal expansion and the electrons' part.", "Along (ζ, 0, 0), ζ = 0: 0 (×3), 177 (×2), 207, 215 (×2), 227; ζ = 1/8*: 24, 37, 58, 176, 179, 205, 216, 217, 225; ζ = 1/4*: 53, 70, 109, 174, 179, 200, 219, 220, 221; ζ = 3/8*: 80, 96, 146, 170, 172, 197, 217, 222, 223; ζ = 1/2: 94, 107, 161, 162, 167, 202, 210, 224, 225.", "Along (ζ, ζ, 0), ζ = 0: as above; ζ = 1/6*: 58, 86, 119, 175, 179, 199, 218, 220, 222; ζ = 1/4*: 82, 123, 147, 167, 183, 198, 215, 215, 222; ζ = 1/3*: 88, 145 (×2), 174 (×2), 207, 213 (×2), 214; ζ = 1/2: 94, 107, 161, 162, 167, 202, 210, 224, 225.", "Along (0, 0, ζ), ζ = 0: as above; ζ = 1/8*: 12 (×2), 13, 176 (×2), 206, 217 (×2), 229; ζ = 1/4*: 22 (×2), 23, 176 (×2), 205, 223 (×2), 231; ζ = 3/8*: 28 (×2), 30, 176 (×2), 204, 228 (×2), 233; ζ = 1/2: 30 (×2), 32, 177 (×2), 204, 230 (×2), 234."]}, "run_times": {"this_calculation": ["r²SCAN+rVV10 single point, 16 runs: from 18 s (3 atoms, 2,592 k-points) to 74 s (6 atoms, 1,296 k-points) on 16 vCPUs, summing to 13 min.", "phonopy, phonon spectrum and thermal properties from given force constants (3 atoms): 1 s on 4 vCPUs (AMD EPYC).", "phonopy, phonon dispersion from given force constants (3 atoms): 1 s on 4 vCPUs (AMD EPYC).", "Together these used 3.5 vCPU-hours."]}}